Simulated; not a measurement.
{"material": "amorphous SiO₂/largely crystalline HfO₂ with an oxide layer of 50% Nb and 50% Zr", "family": "dipole layers between amorphous silica and largely crystalline hafnia", "design": {"dopant": "Nb", "codopant": "Zr", "share": 50}, "added_cations_1e14_per_cm2": {"Nb": 3.63, "Zr": 3.63}, "method": "Learned potentials made this structure. NEP89 quenched the two films, and PET-MAD relaxed them, and then, with every mass set to 25 u, melted the middle of the stack at 5000 K, held it at 3200 K for 4.5 ps, cooled it to 1400 K in 9 ps and then to 100 K, and relaxed it. r²SCAN at 500 eV (PAW, Γ point, dipole correction) then relaxed it for up to 12 steps, towards 0.12 eV/Å. Atoms tagged 0 stayed where the potentials put them, and those tagged 2 moved as one body. The undoped stacks' and crystalline oxides' values were calculated beforehand in the DFT code, with the same PAW files. A threshold shift is the vacuum step of a blank, which is the same stack with a layer of HfO₂, less this stack's.", "check_against_measurements": "This method missed its check: for six elements, differences between mean shifts were 0.32 V off, where 0.25 was allowed and predicting no change gives 0.44. That supports a large change's direction, and not its size. The other quantities are unchecked. No measured shift was compared for Nb. No measured shift was compared for Zr.", "limits": "There is no silicon channel, gate metal or fixed charge, and the layer was put at the interface by hand. The potentials have no explicit long-range electrostatics. PET-MAD's energies favour large dipoles more than r²SCAN's do, so it probably exaggerates differences between layers. The slab's free faces can set its gap. The melt's height is fixed by an assumed volume for each oxide, which the added thickness mostly repeats.", "note": "This is one small glass. Its step scatters from glass to glass by 0.6 to 1.2 V, depending on the layer, so only the mean of many is a prediction. A state's shares are as the DFT code divides it among the atoms, and another division would give other shares.", "zero_of_the_shifts": "The blank only adds HfO₂ to HfO₂, which should shift nothing, yet its vacuum step lies 0.26 ± 0.05 V from that of the stack with no layer, for an unknown cause. So the zero of these shifts is unsure by about that much, and those from the blank were mostly more negative than the measured ones. This layer's mean shift is negative from the blank and positive from the stack with no layer, so the calculation doesn't show which way it moves a threshold.", "threshold_shift_of_all_cells_V": {"mean": -0.132, "standard_error": 0.067, "cells": 126, "mean_from_the_stack_with_no_layer": 0.133}, "r2SCAN": {"vacuum_step_hafnia_less_silica_eV": -0.365, "slab_gap_eV": 2.455, "highest_filled_state_shares": {"Si": 0.0, "O": 0.94, "Hf": 0.06, "Nb": 0.0, "Zr": 0.0}, "lowest_empty_state_shares": {"Si": 0.02, "O": 0.31, "Hf": 0.01, "Nb": 0.65, "Zr": 0.01}, "threshold_shift_V": -1.43, "largest_force_left_eV_per_angstrom": 0.093, "dopants": {"Nb": {"effective_coordination_number": 4.39, "oxygen_bond_angstrom": 1.897, "share_of_its_oxygens_on_Si": 0.22, "share_of_its_oxygens_on_Hf": 0.56}, "Zr": {"effective_coordination_number": 5.28, "oxygen_bond_angstrom": 2.083, "share_of_its_oxygens_on_Si": 0.17, "share_of_its_oxygens_on_Hf": 0.61}}, "Si_O_Si_bridges": 44, "oxygens_on_one_Si": 8, "O_O_bonds": 0}, "structure_from_the_learned_potentials": {"cell_angstrom": [10.5, 10.5, 29.0], "elements": "Si O O Si O O Si O O O O O O O O O O O Si Si O Si O O O O Si Si O O Si O O Si Si O Si O Si Si O O O O Si Si O O O O O O O Si Si O O O Si Si Si O O Si O O O Si O O O Si O O O O Hf O O O O Hf O O O O Hf O O O O O O Hf O Hf O O Hf O O O O Hf Hf Hf Hf Hf O Hf Hf Hf Hf O Hf Hf Hf O Hf O O O O Hf O Hf O O O O O O O O O O Hf O O Hf O Hf O O O O O Nb Zr O O O Nb O O Zr Zr Zr Nb O O O O O Nb O O O O O", "tags": "00100110100011011001000010011011101100100111100001101101110010010111010111121121111211222212122221221222112121112122112211122111221212221122211211111111111111111111111111", "positions_angstrom": [[9.808, 4.388, 5.93], [6.827, 3.411, 7.724], [0.392, 7.91, 11.174], [0.954, 9.727, 6.377], [6.502, 7.398, 5.381], [5.092, 6.681, 9.628], [3.071, 4.536, 9.174], [2.878, 5.903, 8.286], [8.551, 7.63, 9.715], [0.759, 0.532, 5.392], [5.803, 4.938, 5.933], [9.678, 7.114, 7.385], [6.0, 6.053, 12.022], [2.978, 2.098, 11.447], [9.866, 4.404, 7.545], [3.315, 8.414, 9.362], [9.618, 3.484, 9.963], [4.779, 7.23, 7.218], [6.358, 0.833, 6.365], [8.55, 0.151, 10.976], [8.28, 4.0, 5.536], [10.03, 7.358, 5.822], [0.396, 3.266, 5.437], [7.738, 0.859, 7.264], [6.272, 4.313, 10.124], [0.888, 8.255, 5.696], [6.811, 3.658, 6.127], [0.552, 9.286, 12.158], [4.498, 10.249, 10.977], [4.859, 0.7, 7.081], [0.012, 4.45, 9.026], [3.596, 7.943, 12.067], [5.885, 1.686, 12.382], [3.263, 0.778, 7.516], [5.815, 3.235, 8.994], [3.77, 4.804, 10.693], [3.914, 7.117, 8.562], [10.159, 9.804, 7.399], [5.762, 0.794, 11.046], [6.037, 6.415, 6.576], [4.265, 3.652, 8.543], [8.736, 1.675, 11.544], [5.804, 1.768, 9.711], [1.581, 3.915, 9.18], [5.323, 5.501, 10.679], [0.844, 1.93, 6.242], [7.196, 6.24, 7.735], [6.655, 10.052, 5.384], [10.175, 5.834, 5.255], [7.527, 4.472, 13.386], [10.438, 5.866, 9.774], [2.39, 1.992, 6.805], [2.002, 9.944, 11.159], [2.196, 1.049, 10.513], [7.415, 8.677, 5.778], [9.473, 9.687, 11.855], [0.654, 1.456, 10.434], [2.967, 0.918, 9.111], [9.21, 0.554, 7.911], [8.287, 7.394, 8.153], [10.075, 2.475, 11.108], [6.299, 2.237, 5.521], [8.869, 8.301, 5.134], [3.466, 9.002, 10.891], [10.222, 1.77, 7.442], [8.767, 6.302, 11.901], [7.007, 10.251, 11.018], [7.451, 6.0, 12.836], [7.6, 8.695, 7.421], [9.014, 0.244, 9.448], [2.43, 9.941, 7.045], [9.676, 6.951, 10.709], [4.869, 2.665, 19.199], [4.736, 3.642, 13.777], [6.245, 8.012, 19.443], [6.213, 8.969, 23.855], [4.41, 4.736, 19.289], [2.61, 5.041, 20.152], [2.715, 8.972, 23.856], [0.001, 2.601, 18.417], [9.97, 0.14, 20.09], [1.476, 2.31, 17.09], [7.814, 3.574, 18.962], [4.46, 6.567, 21.852], [10.251, 7.961, 19.382], [2.886, 8.501, 15.417], [4.458, 2.569, 23.428], [9.712, 6.53, 23.813], [0.962, 9.291, 22.043], [2.712, 3.717, 23.866], [9.683, 8.604, 15.245], [6.209, 1.276, 23.799], [4.155, 6.603, 18.469], [2.712, 10.406, 22.323], [0.954, 1.321, 21.843], [6.214, 10.407, 22.326], [4.458, 1.316, 21.843], [4.173, 9.23, 18.115], [9.713, 10.411, 22.329], [9.713, 8.974, 23.861], [9.836, 5.208, 20.238], [4.463, 9.289, 22.037], [7.962, 1.32, 21.847], [4.464, 7.823, 23.433], [9.659, 7.679, 17.422], [9.104, 1.912, 19.561], [0.959, 2.569, 23.433], [6.873, 2.679, 13.838], [6.207, 3.718, 23.856], [1.036, 6.35, 19.739], [6.573, 9.602, 18.246], [7.949, 5.524, 19.658], [7.965, 7.823, 23.434], [6.042, 5.208, 20.249], [6.21, 5.157, 22.332], [2.71, 5.158, 22.339], [4.368, 8.385, 19.988], [1.978, 0.796, 18.339], [0.962, 7.825, 23.438], [9.71, 1.278, 23.804], [0.266, 3.048, 12.462], [2.933, 10.196, 20.255], [1.279, 8.483, 13.397], [9.712, 5.16, 22.34], [7.965, 6.569, 21.851], [1.104, 9.611, 19.323], [2.292, 7.906, 19.814], [5.587, 10.342, 19.993], [7.963, 4.043, 22.046], [7.966, 9.292, 22.041], [8.161, 6.569, 18.143], [2.712, 6.53, 23.809], [1.265, 6.238, 14.786], [2.708, 1.276, 23.794], [0.961, 4.044, 22.051], [6.215, 6.527, 23.804], [6.411, 2.535, 17.773], [3.545, 2.173, 16.851], [4.457, 4.04, 22.041], [7.96, 2.571, 23.433], [9.709, 3.72, 23.865], [4.005, 0.83, 18.818], [5.246, 4.407, 17.422], [0.958, 6.572, 21.855], [8.244, 9.128, 17.174], [2.577, 5.231, 12.861], [0.096, 3.365, 15.604], [7.684, 8.649, 15.19], [1.01, 9.451, 15.291], [7.793, 1.033, 18.445], [0.605, 0.273, 13.304], [0.814, 9.078, 17.313], [3.139, 3.5, 12.807], [0.76, 6.186, 17.726], [8.783, 1.95, 14.218], [4.107, 3.859, 15.886], [2.85, 7.053, 13.787], [4.255, 7.606, 16.726], [0.089, 1.993, 14.128], [4.043, 6.113, 15.276], [6.042, 8.374, 16.36], [0.836, 0.946, 15.713], [2.262, 2.78, 14.222], [7.266, 10.125, 14.407], [0.487, 5.228, 16.044], [9.386, 6.09, 16.016], [7.363, 7.177, 13.956], [5.559, 0.714, 17.474], [6.275, 2.78, 15.728], [2.245, 4.274, 16.761]]}, "structure_after_r2SCAN": {"cell_angstrom": [10.5, 10.5, 29.0], "elements": "Si O O Si O O Si O O O O O O O O O O O Si Si O Si O O O O Si Si O O Si O O Si Si O Si O Si Si O O O O Si Si O O O O O O O Si Si O O O Si Si Si O O Si O O O Si O O O Si O O O O Hf O O O O Hf O O O O Hf O O O O O O Hf O Hf O O Hf O O O O Hf Hf Hf Hf Hf O Hf Hf Hf Hf O Hf Hf Hf O Hf O O O O Hf O Hf O O O O O O O O O O Hf O O Hf O Hf O O O O O Nb Zr O O O Nb O O Zr Zr Zr Nb O O O O O Nb O O O O O", "tags": "00100110100011011001000010011011101100100111100001101101110010010111010111121121111211222212122221221222112121112122112211122111221212221122211211111111111111111111111111", "positions_angstrom": [[9.808, 4.388, 5.93], [6.827, 3.411, 7.724], [0.349, 7.935, 11.139], [0.954, 9.727, 6.377], [6.502, 7.398, 5.381], [5.077, 6.66, 9.619], [3.063, 4.535, 9.166], [2.878, 5.903, 8.286], [8.527, 7.615, 9.714], [0.759, 0.532, 5.392], [5.803, 4.938, 5.933], [9.678, 7.114, 7.385], [5.968, 6.069, 11.994], [2.905, 2.088, 11.426], [9.866, 4.404, 7.545], [3.298, 8.413, 9.34], [9.581, 3.482, 9.919], [4.779, 7.23, 7.218], [6.358, 0.833, 6.365], [8.482, 0.127, 10.947], [8.28, 4.0, 5.536], [10.03, 7.358, 5.822], [0.396, 3.266, 5.437], [7.738, 0.859, 7.264], [6.255, 4.296, 10.129], [0.888, 8.255, 5.696], [6.811, 3.658, 6.127], [0.471, 9.317, 12.131], [4.437, 10.25, 10.959], [4.859, 0.7, 7.081], [0.002, 4.456, 9.026], [3.509, 7.936, 12.037], [5.802, 1.7, 12.333], [3.263, 0.778, 7.516], [5.809, 3.227, 8.992], [3.746, 4.796, 10.684], [3.914, 7.117, 8.562], [10.159, 9.804, 7.399], [5.701, 0.789, 11.018], [6.037, 6.415, 6.576], [4.265, 3.652, 8.543], [8.69, 1.658, 11.472], [5.775, 1.75, 9.673], [1.57, 3.917, 9.165], [5.297, 5.483, 10.675], [0.844, 1.93, 6.242], [7.196, 6.24, 7.735], [6.655, 10.052, 5.384], [10.175, 5.834, 5.255], [7.441, 4.497, 13.389], [10.427, 5.862, 9.782], [2.39, 1.992, 6.805], [1.95, 9.947, 11.113], [2.146, 1.041, 10.482], [7.415, 8.677, 5.778], [9.374, 9.651, 11.837], [0.604, 1.443, 10.36], [2.954, 0.92, 9.098], [9.21, 0.554, 7.911], [8.287, 7.394, 8.153], [10.029, 2.455, 11.049], [6.299, 2.237, 5.521], [8.869, 8.301, 5.134], [3.407, 9.002, 10.873], [10.222, 1.77, 7.442], [8.742, 6.278, 11.896], [6.938, 10.242, 10.984], [7.404, 6.016, 12.818], [7.6, 8.695, 7.421], [8.975, 0.193, 9.426], [2.43, 9.941, 7.045], [9.648, 6.944, 10.715], [4.652, 2.691, 19.104], [4.581, 3.687, 13.674], [6.041, 8.052, 19.327], [5.986, 9.039, 23.714], [4.179, 4.753, 19.207], [2.373, 5.082, 20.027], [2.488, 9.042, 23.716], [-0.224, 2.662, 18.345], [9.74, 0.203, 19.966], [1.249, 2.352, 17.036], [7.6, 3.638, 18.851], [4.233, 6.636, 21.711], [10.023, 8.009, 19.27], [2.724, 8.476, 15.373], [4.231, 2.639, 23.288], [9.484, 6.6, 23.672], [0.735, 9.361, 21.902], [2.484, 3.787, 23.725], [9.523, 8.668, 15.146], [5.982, 1.346, 23.658], [3.965, 6.624, 18.392], [2.485, 10.476, 22.182], [0.727, 1.391, 21.703], [5.987, 10.477, 22.186], [4.23, 1.386, 21.702], [3.99, 9.259, 17.992], [9.486, 10.481, 22.188], [9.486, 9.044, 23.72], [9.601, 5.282, 20.099], [4.236, 9.359, 21.896], [7.735, 1.39, 21.706], [4.236, 7.893, 23.292], [9.452, 7.718, 17.312], [8.865, 1.982, 19.497], [0.732, 2.639, 23.292], [6.737, 2.711, 13.806], [5.979, 3.787, 23.715], [0.819, 6.398, 19.614], [6.379, 9.654, 18.146], [7.717, 5.614, 19.531], [7.737, 7.893, 23.293], [5.821, 5.255, 20.115], [5.983, 5.227, 22.191], [2.483, 5.228, 22.198], [4.154, 8.422, 19.884], [1.743, 0.818, 18.229], [0.735, 7.895, 23.297], [9.483, 1.348, 23.663], [0.215, 3.053, 12.39], [2.721, 10.236, 20.125], [1.173, 8.508, 13.365], [9.485, 5.23, 22.199], [7.738, 6.639, 21.71], [0.879, 9.655, 19.235], [2.079, 7.947, 19.67], [5.37, 10.385, 19.87], [7.735, 4.113, 21.905], [7.739, 9.362, 21.9], [7.94, 6.612, 17.986], [2.485, 6.6, 23.669], [1.084, 6.243, 14.685], [2.481, 1.345, 23.653], [0.734, 4.114, 21.91], [5.988, 6.597, 23.663], [6.202, 2.579, 17.698], [3.327, 2.192, 16.788], [4.23, 4.11, 21.9], [7.733, 2.641, 23.292], [9.482, 3.79, 23.725], [3.786, 0.865, 18.681], [5.009, 4.417, 17.332], [0.731, 6.642, 21.715], [8.068, 9.2, 17.071], [2.375, 5.248, 12.747], [-0.108, 3.384, 15.506], [7.517, 8.727, 15.094], [0.863, 9.471, 15.241], [7.579, 1.084, 18.375], [0.52, 0.303, 13.207], [0.629, 9.1, 17.226], [2.972, 3.527, 12.75], [0.548, 6.23, 17.604], [8.649, 1.968, 14.106], [3.883, 3.872, 15.804], [2.69, 7.032, 13.734], [4.107, 7.62, 16.653], [-0.038, 2.015, 14.066], [3.868, 6.099, 15.204], [5.879, 8.42, 16.24], [0.646, 0.972, 15.641], [2.118, 2.825, 14.198], [7.096, 10.2, 14.312], [0.276, 5.256, 15.946], [9.192, 6.133, 15.875], [7.284, 7.228, 13.883], [5.368, 0.756, 17.365], [6.089, 2.812, 15.653], [2.03, 4.307, 16.701]]}, "run_times": ["melt and quench of 2 cells with the learned potential PET-MAD, 64 runs (170 atoms): 2,002 to 7,638 s each on 4 vCPUs (AMD EPYC, Intel Xeon).", "r²SCAN relaxation, 128 runs (170 atoms): 120 to 1,322 s each on 16 vCPUs (AMD EPYC, Intel Xeon).", "HSE06 single point, 4 runs (170 atoms): 693 to 792 s each on 16 vCPUs (AMD EPYC)."]}